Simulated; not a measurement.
{"material": "amorphous Hf₀.₉Tb₀.₁O₁.₉₅ on monolayer WSe₂", "family": "amorphous insulators on monolayer channels", "design": {"channel": "WSe2", "host": "Hf", "guest": "Tb", "share": 0.1, "nitrogen": 0}, "what": "one periodic stack of amorphous Hf₀.₉Tb₀.₁O₁.₉₅ and monolayer WSe₂, with two interfaces", "formula": "Hf36Tb4W12H8O82Se24", "method": "A stack is periodic, with one perfect trigonal prismatic sheet of 12 formula units between the two faces of a film of the insulator. The film was melted and quenched alone by the learned potential PET-MAD, with every mass set to 25 u, and four hydrogens on each face, which extra anions balance (two H₂O in an oxide). Restraints kept it within 21 Å, the anions apart, and each hydrogen on an anion near its face. That potential, with D3's dispersion, laid the sheet on the film and set the stack's height. Then r²SCAN+rVV10 relaxed its atoms for up to about eight steps at Γ, and r²SCAN at one other k-point lined up the sheet and the film's middle by the potentials at their atoms. The insulator's edges are medians over 6 cells of the glass alone, which PET-MAD quenched and r²SCAN relaxed. They are from PBE0 with 1/ε∞ of exact exchange, in one snapshot of PET-MAD's zero-point and 300 K vibrations. The sheet is cut from the 2H crystal, as r²SCAN+rVV10 relaxes that. Its edges are the free sheet's in HSE06, each moved as spin–orbit coupling moves r²SCAN's. The code is our DFT code, but for the crystal, the spin–orbit shifts and the glass's ε∞, which are VASP's.", "check_against_measurements": {"summary": "This method failed its check, against 20 barriers for holes by photoemission on MoS₂ and WS₂ of one or more layers. A change of insulator was 1.31 eV off (root mean square), where 0.5 was allowed and predicting no change gives 1.28. The values were 1.0 eV off, and the worst, one each of TiO₂ and ZnO, 2.5 eV. Three changes of channel on silica were 0.95 eV off, against 0.57. Six conduction edges by internal photoemission were from 0.4 eV too low to 1.4 eV too high. These figures are from before hydrogen was tethered to the anions in the melt. The channel's gap, which the barrier for electrons subtracts, is unchecked, as are the density, the permittivity and the bonds.", "properties": {}}, "known_limit": "Where our DFT code holds a lanthanide's 4f shell in the core, it uses pslibrary's PAW files with an added f projector. That projector was set by agreement with VASP, so a repeat in VASP isn't wholly independent.", "caveats": ["The barriers rest on the dipoles of the film's faces, which the potential and the assumed amount of hydrogen set, and the standard errors leave that out. The potential feels no long-range field, and nothing keeps a film unpolarised. So a stack's barriers are for the film's middle, between faces whose own can differ by 2 eV. An insulator that is grown on a sheet may meet it quite differently, and its screening of the sheet's gap isn't included.", "A stack has a gap if r²SCAN gives it over 0.3 eV at its one k-point. The others are averaged in, and the mean is unsound if they are the majority.", "The learned potential treated Tb as Y. DFT has Tb with its 4f shell in the core, so the edges leave out any 4f levels.", "By our own rule, a cell is partly crystallised if its cations' strongest Bragg peak is over half a perfect crystal's. Glassy ones have 0.15 to 0.4 of it, and some lie between.", "The hybrid's gaps of these glasses can miss those of real films by about 2 eV either way. Silica's is 9.9 eV against a measured 8.9 (Afanas'ev and Stesmans, 2000).", "The quick quench leaves defects in some films, such as molecules of water, or silicon with under four anions."], "this_stack": {"electron_barrier_ev": 1.445, "hole_barrier_ev": 2.783, "r2scan_gap_at_one_k_point_ev": 2.283}, "mean_of_all_stacks": {"electron_barrier_ev": 1.515, "hole_barrier_ev": 2.712, "percent_with_a_gap": 100.0}, "partly_crystallised": false, "strongest_bragg_peak_of_the_cations": 0.283, "closest_pair_across_without_hydrogen": {"atoms": "Se–O", "angstrom": 3.11}, "hydrogens_on_no_anion": 0, "oxygens_with_two_or_more_hydrogens": 0, "quench_ps": 14.4, "structure_from_learned_potential": {"lattice_angstrom": [[11.424, 0.0, 0.0], [-5.712, 9.894, 0.0], [0.0, 0.0, 24.364]], "sites_fractional": [["W", 0.1643, 0.6709, 0.0635], ["Se", 0.8295, 0.3374, 0.9949], ["Se", 0.8321, 0.3386, 0.1318], ["W", 0.3298, 0.004, 0.0643], ["Se", 0.9972, 0.6709, 0.9954], ["Se", 0.9961, 0.6715, 0.1305], ["W", 0.1656, 0.1714, 0.0629], ["Se", 0.8294, 0.8366, 0.9949], ["Se", 0.8301, 0.8383, 0.1319], ["W", 0.3308, 0.5042, 0.0636], ["Se", 0.9972, 0.1707, 0.9947], ["Se", 0.9972, 0.1714, 0.1286], ["W", 0.4971, 0.8375, 0.064], ["Se", 0.1652, 0.5056, 0.9949], ["Se", 0.1635, 0.5039, 0.1313], ["W", 0.4968, 0.3394, 0.0646], ["Se", 0.165, 0.004, 0.9951], ["Se", 0.1631, 0.0048, 0.1318], ["W", 0.6635, 0.6712, 0.0639], ["Se", 0.3319, 0.3386, 0.9951], ["Se", 0.3291, 0.3377, 0.1324], ["W", 0.8288, 0.0027, 0.0629], ["Se", 0.4973, 0.6714, 0.9955], ["Se", 0.4967, 0.6708, 0.1323], ["W", 0.6652, 0.1718, 0.0641], ["Se", 0.3308, 0.838, 0.996], ["Se", 0.33, 0.837, 0.1323], ["W", 0.8295, 0.5035, 0.0634], ["Se", 0.4976, 0.1729, 0.9975], ["Se", 0.4975, 0.1714, 0.1324], ["W", 0.9965, 0.8387, 0.0632], ["Se", 0.6629, 0.5043, 0.9956], ["Se", 0.6645, 0.5053, 0.1323], ["W", 0.9973, 0.3392, 0.0625], ["Se", 0.6624, 0.0043, 0.9954], ["Se", 0.6644, 0.0044, 0.132], ["O", 0.7911, 0.4371, 0.7601], ["Hf", 0.982, 0.6575, 0.4135], ["Hf", 0.6203, 0.4407, 0.466], ["O", 0.8861, 0.4899, 0.3702], ["O", 0.168, 0.099, 0.329], ["Hf", 0.2073, 0.7601, 0.5539], ["O", 0.1457, 0.1358, 0.7724], ["O", 0.4565, 0.4018, 0.6458], ["O", 0.663, 0.4482, 0.2759], ["O", 0.3466, 0.5351, 0.6149], ["Hf", 0.1722, 0.5679, 0.3009], ["O", 0.8108, 0.7286, 0.7913], ["O", 0.2157, 0.3113, 0.3883], ["O", 0.6055, 0.7142, 0.6119], ["O", 0.8541, 0.2243, 0.7288], ["O", 0.4852, 0.8849, 0.3801], ["O", 0.0499, 0.3776, 0.6718], ["O", 0.9257, 0.9491, 0.4672], ["Tb", 0.4612, 0.9741, 0.6322], ["O", 0.4148, 0.3313, 0.4421], ["O", 0.728, 0.53, 0.6376], ["O", 0.3865, 0.9629, 0.4572], ["Hf", 0.3352, 0.4683, 0.4396], ["O", 0.9918, 0.1702, 0.2553], ["Hf", 0.7159, 0.3489, 0.3346], ["O", 0.887, 0.9043, 0.5773], ["Hf", 0.5707, 0.3257, 0.6121], ["O", 0.4227, 0.2924, 0.5556], ["O", 0.7648, 0.208, 0.3727], ["Hf", 0.5666, 0.0752, 0.4137], ["O", 0.5988, 0.6739, 0.2792], ["Hf", 0.7686, 0.8874, 0.6424], ["Hf", 0.5708, 0.7924, 0.3301], ["O", 0.0692, 0.2718, 0.5802], ["O", 0.1553, 0.1106, 0.5589], ["O", 0.1514, 0.6023, 0.7312], ["Hf", 0.2104, 0.5694, 0.6529], ["O", 0.4632, 0.1684, 0.6722], ["O", 0.4483, 0.0148, 0.8846], ["O", 0.4701, 0.263, 0.7697], ["O", 0.9513, 0.125, 0.3626], ["Tb", 0.0704, 0.9185, 0.6124], ["O", 0.5818, 0.8884, 0.8131], ["O", 0.4071, 0.5642, 0.8365], ["O", 0.6317, 0.4581, 0.3796], ["O", 0.7025, 0.8062, 0.3885], ["Hf", 0.2093, 0.8101, 0.7285], ["O", 0.5888, 0.2418, 0.4634], ["Hf", 0.0343, 0.0048, 0.3935], ["O", 0.7069, 0.4172, 0.5422], ["O", 0.5549, 0.5733, 0.4857], ["Hf", 0.3149, 0.7731, 0.4261], ["O", 0.8059, 0.1076, 0.5646], ["Hf", 0.2716, 0.5708, 0.7894], ["O", 0.9876, 0.8154, 0.3808], ["O", 0.2445, 0.4566, 0.2695], ["Hf", 0.8178, 0.6188, 0.7188], ["O", 0.0142, 0.7299, 0.7544], ["O", 0.0124, 0.7187, 0.5744], ["O", 0.1723, 0.959, 0.6915], ["O", 0.041, 0.3732, 0.3321], ["O", 0.6143, 0.1094, 0.7774], ["Tb", 0.342, 0.1084, 0.5077], ["O", 0.6518, 0.8118, 0.7129], ["Hf", 0.7028, 0.9958, 0.7463], ["O", 0.3738, 0.3299, 0.307], ["O", 0.4452, 0.5803, 0.3714], ["Hf", 0.2761, 0.3181, 0.5949], ["Hf", 0.5381, 0.5086, 0.3201], ["O", 0.9494, 0.5495, 0.6724], ["O", 0.3562, 0.5798, 0.7173], ["O", 0.769, 0.2737, 0.2714], ["Hf", 0.1613, 0.2817, 0.3085], ["Hf", 0.5177, 0.5887, 0.6781], ["Hf", 0.8544, 0.2138, 0.6365], ["O", 0.404, 0.799, 0.5672], ["O", 0.0946, 0.3862, 0.7817], ["O", 0.7214, 0.2929, 0.658], ["Hf", 0.97, 0.298, 0.4092], ["O", 0.2792, 0.4288, 0.5216], ["Hf", 0.3027, 0.1488, 0.7274], ["Hf", 0.3452, 0.2065, 0.3737], ["O", 0.3721, 0.7337, 0.291], ["Tb", 0.9957, 0.9115, 0.7656], ["O", 0.1398, 0.7244, 0.474], ["Hf", 0.4314, 0.953, 0.8099], ["O", 0.6934, 0.0824, 0.4677], ["O", 0.2329, 0.7597, 0.6463], ["O", 0.2089, 0.2355, 0.6762], ["O", 0.8918, 0.36, 0.5758], ["O", 0.3784, 0.6691, 0.4684], ["O", 0.0135, 0.2153, 0.4739], ["O", 0.8857, 0.8152, 0.6806], ["O", 0.6786, 0.9686, 0.2924], ["Hf", 0.9645, 0.0824, 0.5355], ["O", 0.8107, 0.6256, 0.4589], ["O", 0.0717, 0.6029, 0.2486], ["Hf", 0.8261, 0.1493, 0.3005], ["O", 0.2705, 0.9521, 0.573], ["Hf", 0.6234, 0.2608, 0.7356], ["O", 0.2756, 0.9803, 0.7826], ["O", 0.1676, 0.6816, 0.3694], ["Hf", 0.7264, 0.2265, 0.5199], ["O", 0.6471, 0.8255, 0.5123], ["O", 0.9312, 0.0878, 0.6628], ["Hf", 0.073, 0.3993, 0.5211], ["Hf", 0.045, 0.2087, 0.7292], ["Hf", 0.4794, 0.6799, 0.5425], ["O", 0.2126, 0.0708, 0.4316], ["O", 0.1355, 0.5607, 0.5736], ["O", 0.146, 0.465, 0.4407], ["O", 0.6226, 0.5514, 0.7304], ["O", 0.6778, 0.0204, 0.6602], ["O", 0.2906, 0.7505, 0.8089], ["O", 0.4196, 0.9098, 0.7202], ["Hf", 0.8783, 0.5297, 0.5961], ["Hf", 0.96, 0.4335, 0.7352], ["O", 0.886, 0.032, 0.7686], ["O", 0.8994, 0.3654, 0.473], ["Hf", 0.7434, 0.7729, 0.4612], ["O", 0.5592, 0.1503, 0.571], ["O", 0.5111, 0.1833, 0.3571], ["H", 0.9995, 0.18, 0.2156], ["H", 0.0306, 0.6208, 0.2178], ["H", 0.3697, 0.8169, 0.2899], ["H", 0.6729, 0.4417, 0.237], ["H", 0.4579, 0.5183, 0.8405], ["H", 0.4554, 0.083, 0.9095], ["H", 0.5561, 0.7956, 0.8205], ["H", 0.7219, 0.7185, 0.7897]]}, "structure_after_r2scan": {"lattice_angstrom": [[11.424, 0.0, 0.0], [-5.712, 9.894, 0.0], [0.0, 0.0, 24.364]], "sites_fractional": [["W", 0.2126, 0.7512, 0.0678], ["Se", 0.8785, 0.4184, 0.9981], ["Se", 0.8789, 0.4179, 0.1356], ["W", 0.3784, 0.0837, 0.0677], ["Se", 0.0462, 0.7516, 0.9989], ["Se", 0.0451, 0.7517, 0.1357], ["W", 0.2148, 0.2519, 0.0665], ["Se", 0.8789, 0.9177, 0.9983], ["Se", 0.879, 0.9184, 0.1357], ["W", 0.3793, 0.5846, 0.067], ["Se", 0.0463, 0.2521, 0.9984], ["Se", 0.0473, 0.2537, 0.133], ["W", 0.5458, 0.9181, 0.0677], ["Se", 0.2134, 0.5863, 0.9982], ["Se", 0.2133, 0.5845, 0.1357], ["W", 0.5458, 0.4187, 0.0671], ["Se", 0.2132, 0.0842, 0.9984], ["Se", 0.2121, 0.0852, 0.136], ["W", 0.7125, 0.7517, 0.0672], ["Se", 0.3802, 0.4188, 0.998], ["Se", 0.3796, 0.4184, 0.1359], ["W", 0.878, 0.0838, 0.0665], ["Se", 0.546, 0.7522, 0.9987], ["Se", 0.5456, 0.7509, 0.1361], ["W", 0.7133, 0.2513, 0.067], ["Se", 0.3786, 0.9169, 0.9995], ["Se", 0.379, 0.9176, 0.1366], ["W", 0.8786, 0.5844, 0.0671], ["Se", 0.5453, 0.2506, 0.9991], ["Se", 0.5466, 0.2518, 0.1356], ["W", 0.0457, 0.9188, 0.0671], ["Se", 0.7124, 0.5852, 0.9985], ["Se", 0.7124, 0.585, 0.1358], ["W", 0.046, 0.4206, 0.0665], ["Se", 0.7113, 0.0838, 0.9983], ["Se", 0.7134, 0.0852, 0.136], ["O", 0.779, 0.4143, 0.7568], ["Hf", 0.9669, 0.6313, 0.4125], ["Hf", 0.6046, 0.4165, 0.4657], ["O", 0.87, 0.4671, 0.3673], ["O", 0.1508, 0.0747, 0.3276], ["Hf", 0.1951, 0.7396, 0.5528], ["O", 0.1378, 0.1183, 0.7721], ["O", 0.4452, 0.3831, 0.6444], ["O", 0.6419, 0.4165, 0.2741], ["O", 0.3324, 0.5135, 0.6135], ["Hf", 0.1544, 0.5425, 0.2993], ["O", 0.7988, 0.7058, 0.7905], ["O", 0.2011, 0.2865, 0.3871], ["O", 0.5938, 0.6927, 0.611], ["O", 0.8442, 0.2028, 0.7274], ["O", 0.4702, 0.8585, 0.3802], ["O", 0.0408, 0.3549, 0.6716], ["O", 0.9116, 0.9266, 0.4656], ["Tb", 0.4509, 0.9545, 0.6307], ["O", 0.3992, 0.3064, 0.4414], ["O", 0.7188, 0.5057, 0.6379], ["O", 0.3704, 0.9367, 0.4567], ["Hf", 0.3195, 0.4435, 0.4386], ["O", 0.9754, 0.1458, 0.2536], ["Hf", 0.6977, 0.3217, 0.334], ["O", 0.8728, 0.8821, 0.576], ["Hf", 0.5585, 0.306, 0.6109], ["O", 0.4123, 0.2753, 0.5539], ["O", 0.7485, 0.1834, 0.3716], ["Hf", 0.5499, 0.0493, 0.4133], ["O", 0.5847, 0.6499, 0.2786], ["Hf", 0.7573, 0.8657, 0.6421], ["Hf", 0.5558, 0.7676, 0.3292], ["O", 0.0537, 0.2487, 0.5798], ["O", 0.143, 0.0899, 0.5566], ["O", 0.14, 0.5808, 0.7311], ["Hf", 0.1961, 0.5478, 0.652], ["O", 0.4509, 0.1506, 0.6705], ["O", 0.4452, 0.0244, 0.8795], ["O", 0.4593, 0.2352, 0.7698], ["O", 0.9355, 0.1019, 0.3614], ["Tb", 0.059, 0.8997, 0.6125], ["O", 0.5689, 0.8695, 0.8127], ["O", 0.408, 0.5525, 0.8304], ["O", 0.6147, 0.433, 0.3788], ["O", 0.6888, 0.7808, 0.3874], ["Hf", 0.1974, 0.7873, 0.7283], ["O", 0.5744, 0.2183, 0.4626], ["Hf", 0.0181, 0.9788, 0.3912], ["O", 0.6959, 0.3962, 0.5413], ["O", 0.5408, 0.5506, 0.4849], ["Hf", 0.2989, 0.7472, 0.4249], ["O", 0.7923, 0.0853, 0.5635], ["Hf", 0.2612, 0.5518, 0.7887], ["O", 0.9734, 0.7895, 0.3797], ["O", 0.2268, 0.4319, 0.2676], ["Hf", 0.8047, 0.5975, 0.7181], ["O", 0.0009, 0.7041, 0.7526], ["O", 0.0014, 0.6984, 0.5753], ["O", 0.1592, 0.9362, 0.6921], ["O", 0.0271, 0.3505, 0.3318], ["O", 0.6068, 0.09, 0.7758], ["Tb", 0.3285, 0.0875, 0.5064], ["O", 0.639, 0.7902, 0.7125], ["Hf", 0.6933, 0.9754, 0.746], ["O", 0.3573, 0.3055, 0.3059], ["O", 0.4297, 0.5551, 0.3705], ["Hf", 0.2641, 0.2978, 0.5936], ["Hf", 0.5226, 0.4833, 0.3185], ["O", 0.9432, 0.5226, 0.6699], ["O", 0.3424, 0.5604, 0.7157], ["O", 0.7543, 0.2502, 0.2707], ["Hf", 0.1449, 0.2574, 0.3072], ["Hf", 0.5041, 0.5691, 0.6772], ["Hf", 0.8467, 0.1933, 0.6351], ["O", 0.3915, 0.7774, 0.5661], ["O", 0.0858, 0.3651, 0.7809], ["O", 0.7083, 0.267, 0.6551], ["Hf", 0.9529, 0.2738, 0.4083], ["O", 0.2627, 0.4031, 0.5205], ["Hf", 0.2909, 0.1255, 0.7273], ["Hf", 0.328, 0.1825, 0.3725], ["O", 0.3556, 0.7073, 0.2904], ["Tb", 0.9893, 0.8904, 0.7673], ["O", 0.1241, 0.6996, 0.4734], ["Hf", 0.4213, 0.9384, 0.8087], ["O", 0.6801, 0.0604, 0.4666], ["O", 0.224, 0.74, 0.6463], ["O", 0.1983, 0.2115, 0.6747], ["O", 0.8809, 0.3376, 0.574], ["O", 0.3633, 0.6448, 0.4678], ["O", 0.9977, 0.1936, 0.4732], ["O", 0.8737, 0.7924, 0.6798], ["O", 0.6627, 0.9439, 0.2918], ["Hf", 0.9508, 0.0594, 0.534], ["O", 0.7961, 0.6, 0.4575], ["O", 0.0505, 0.5735, 0.2449], ["Hf", 0.81, 0.1245, 0.2991], ["O", 0.2577, 0.9308, 0.5727], ["Hf", 0.6123, 0.2378, 0.7334], ["O", 0.2558, 0.955, 0.7833], ["O", 0.1514, 0.655, 0.3682], ["Hf", 0.7123, 0.2036, 0.5191], ["O", 0.6351, 0.8038, 0.5107], ["O", 0.9215, 0.0653, 0.6613], ["Hf", 0.0595, 0.3773, 0.5201], ["Hf", 0.0356, 0.1872, 0.7282], ["Hf", 0.4684, 0.6598, 0.5411], ["O", 0.1957, 0.0454, 0.4297], ["O", 0.1215, 0.5398, 0.5727], ["O", 0.1313, 0.4413, 0.4393], ["O", 0.6096, 0.5318, 0.7292], ["O", 0.6682, 0.9984, 0.6599], ["O", 0.2825, 0.7332, 0.8072], ["O", 0.408, 0.8987, 0.7201], ["Hf", 0.869, 0.507, 0.595], ["Hf", 0.9501, 0.4112, 0.735], ["O", 0.8767, 0.0098, 0.767], ["O", 0.885, 0.3452, 0.4716], ["Hf", 0.7307, 0.749, 0.4602], ["O", 0.5428, 0.1289, 0.5687], ["O", 0.4934, 0.1565, 0.3571], ["H", 0.9901, 0.1771, 0.2157], ["H", 0.9667, 0.5735, 0.2479], ["H", 0.3546, 0.7913, 0.2877], ["H", 0.6388, 0.3925, 0.236], ["H", 0.4645, 0.5125, 0.8319], ["H", 0.451, 0.1017, 0.8975], ["H", 0.5398, 0.7754, 0.8196], ["H", 0.7098, 0.6954, 0.7906]]}, "definitions": "The barrier for holes is the channel's valence edge less the insulator's, and that for electrons is the insulator's conduction edge less the channel's. By our own rule, the glass's valence edge passes over one filled level for every 20 anions, which in oxides usually puts it 0.2 to 0.7 eV under the highest, and with nitrogen can put it further. Its conduction edge passes over up to as many empty levels that are spread over fewer than ten atoms.", "run_times": ["r²SCAN and HSE06 on the channel in our DFT code, 2 runs (3 to 12 atoms): 24 to 45 s each on 16 vCPUs (AMD EPYC, Intel Xeon).", "melt, quench and vibrations of the glass with PET-MAD, 6 runs (106 atoms): 984 to 2,112 s each on 4 vCPUs (AMD EPYC, Intel Xeon).", "r²SCAN relaxation of the glass in our DFT code, 6 runs (106 atoms): 110 to 734 s each on 16 vCPUs (AMD EPYC).", "levels of the glass in our DFT code, once with HSE06 and twice with dielectric-dependent PBE0, 6 runs (106 atoms): 487 to 1,004 s each on 16 vCPUs (AMD EPYC, Intel Xeon).", "melt and quench of the film with PET-MAD, 16 runs (130 atoms): 1,144 to 5,688 s each on 4 vCPUs (AMD EPYC, Intel Xeon).", "relaxation of the sheet on the film with PET-MAD and D3, 16 runs (166 atoms): 250 to 602 s each on 4 vCPUs (AMD EPYC, Intel Xeon).", "r²SCAN+rVV10 relaxation of the stack in our DFT code, 16 runs (166 atoms): 117 to 175 s each on 16 vCPUs (AMD EPYC, Intel Xeon)."]}